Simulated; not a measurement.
{"formula": "Ca2CrWO6", "space_group": "P-1", "property": "orbital make-up of the electronic states", "method": {"name": "r²SCAN+U (U = 1 eV on Cr and 3 eV on W), with Löwdin's projections of the states", "program": "our DFT code", "known_error": "In our tests on eleven compounds of Cr to Ni, VASP's U, which acts on other orbitals than our DFT code's, gave the d states 1 to 9 points more of the valence edge, in one made the lowest empty state another band's, and moved the d states' centre up by up to 0.4 eV and the anion's p down by up to 0.6 in the five where those were compared, while another choice of orbitals often changes a share by 10 to 60% of itself."}, "notes": ["Our DFT code projects the states on free atoms' orbitals, made orthogonal by Löwdin's method, and our own script averages over energy, so counts and shares are approximate.", "A shell's centre is the mean energy of the middle 80% of its filled states, over all its element's atoms, and its marks are the means around their 10% and 90% points. Its count includes its share of the bonds, so a formally empty shell has one too.", "What a shell has below the lowest energy that is counted, as in the 2s bands of N, O and F, is left out, so its count can be short.", "Energies are from the valence-band top, and states are counted down to −12 eV. A shell may have gaps between its marks, so its centre is a mean and needn't be a level. Weight in a distant band can pull a mark far out, and the centre too.", "The U lowers the filled states of the shell that it acts on and raises the empty ones, so these figures depend on its size.", "The shares of the highest filled and the lowest empty state are means over any states that are degenerate with them. Those within 0.3 eV can differ, since a flatter band nearby can outweigh that state.", "The rest of the states lies in shells that aren't named, such as most elements' outer s, or in no orbital, as between the atoms. Most metals' empty p shells aren't projected on, so their neighbours' counts and shares take in part of that weight.", "The empty d shell of Ca is projected on for the shares, and not for the counts.", "The d shell of Ca is wide enough to take in part of the neighbours' states, so its weight in the filled states can be too high.", "These states are calculated without spin–orbit coupling, which would split W 5d.", "The remaining notes are on the crystal's structure and ground state.", "The gap in r²SCAN+U may be too narrow, but a U on Mo or W can also open a gap in a crystal that is really a metal.", "The magnetic orders were compared without spin–orbit coupling, which is strong on W, and can change which is lowest.", "r²SCAN+U can choose the wrong magnetic order, or give one to a crystal that really has none."], "caution": "The crystal's structure or ground state is in some doubt; see the notes after the results.", "structure": {"cell": {"a": 5.406, "b": 5.42, "c": 5.432, "alpha": 119.19, "beta": 119.31, "gamma": 90.79}, "sites": [["Ca", "2i", 0.2609, 0.7632, 0.5059], ["Cr", "1a", 0, 0, 0], ["W", "1e", 0.5, 0.5, 0], ["O", "2i", 0.158, 0.6608, 0.9164], ["O", "2i", 0.297, 0.202, 0.4967], ["O", "2i", 0.3068, 0.2035, 0.0013]], "relaxed_in": "r²SCAN+U (U = 1 eV on Cr and 3 eV on W)", "starting_structure": "a calculated one from the Materials Project"}, "values": {"filled_shells": {"Cr 3d": {"electrons_per_atom": 4.1, "centre_eV": -3.8, "lower_mark_eV": -6.8, "upper_mark_eV": -1.7}, "W 5d": {"electrons_per_atom": 3.3, "centre_eV": -5.83, "lower_mark_eV": -7.5, "upper_mark_eV": -0.8}, "O 2p": {"electrons_per_atom": 5.1, "centre_eV": -4.83, "lower_mark_eV": -7.1, "upper_mark_eV": -2.9}}, "shares_within_0.3_eV_of_the_valence_band_top_percent": {"W 5d": 49, "O 2p": 43, "Cr 3d": 3, "Ca 3d": 2, "the rest": 3}, "shares_within_0.3_eV_of_the_conduction_band_bottom_percent": {"W 5d": 48, "Cr 3d": 30, "O 2p": 14, "Ca 3d": 3, "the rest": 6}, "shares_of_the_highest_filled_state_percent": {"W 5d": 48, "O 2p": 44, "Cr 3d": 4, "Ca 3d": 1, "the rest": 3}, "shares_of_the_lowest_empty_state_percent": {"W 5d": 47, "Cr 3d": 37, "O 2p": 7, "Ca 3d": 2, "the rest": 6}}, "ground_state": {"method": "r²SCAN+U", "program": "our DFT code", "energy_above_hull_meV_per_atom": 42, "magnetic_order": "antiferromagnetic"}, "notes_on_the_results": {"notes": ["The remaining notes are on the crystal's structure and ground state.", "The crystal's relaxation moved far from the starting structure.", "The crystal's relaxation began in space group P1 with 10 atoms in the primitive cell, and ended within 0.03 Å of the higher symmetry of space group P-1.", "Another structure of this formula, one from the Materials Project in space group P2_1/c, lies 18 meV per atom below the crystal.", "The lowest calculated mixture of competing phases rests on the fitted energy of W, with which that metal's compounds are usually off by 0.1 eV for each of its atoms, and seldom by over 0.3. Alloys and other metal-rich compounds of W are left out in r²SCAN+U, and one of them might lower the mixture.", "The electrons with a U may settle in several states, and this is the lowest that a search found in this cell."]}, "run_times": {"this_property": ["Our DFT code, r²SCAN+U single point with density of states, 2 runs (20 atoms, 144 k-points, 800-point k-mesh for the density of states, spin-polarised): 2.7 to 5.0 min each on 16 vCPUs (AMD EPYC).", "Of these, the runs added for the analysis of the shells (methods run: r²SCAN+U) used 80 vCPU-minutes.", "Of these, the runs added for the analysis of the band edges (methods run: r²SCAN+U) used 44 vCPU-minutes.", "A calculation may also rest on runs that weren't added for it."]}}